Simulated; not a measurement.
{"formula": "Sr4AgAu2", "space_group": "Cm", "property": "orbital make-up of the electronic states", "method": {"name": "r²SCAN, with Löwdin's projections of the states", "program": "our DFT code", "known_error": "In our tests on 61 crystals, our DFT code and VASP agreed within 0.05 eV on a centre and 1 point on a share nine times in ten, but another choice of orbitals often changes a share by 10 to 60% of itself, and typically moves a centre by 0.1 eV, or by 0.3 for an early metal's d and 0.7 for a metal's p."}, "notes": ["Our DFT code projects the states on free atoms' orbitals, made orthogonal by Löwdin's method, and our own script averages over energy, so counts and shares are approximate.", "A shell's centre is the mean energy of the middle 80% of its filled states, over all its element's atoms, and its marks are the means around their 10% and 90% points. Its count includes its share of the bonds, so a formally empty shell has one too.", "Energies are from the Fermi level, and states are counted down to −12 eV. A shell may have gaps between its marks, so its centre is a mean and needn't be a level. Weight in a distant band can pull a mark far out, and the centre too.", "Densities of states are of both spins, and are converged to about 5%, except beside narrow peaks and in dips. Those at the Fermi level are averaged over about 0.1 eV, so beside a steep edge they take in its tail.", "The rest of the states lies in shells that aren't named, such as most elements' outer s, or in no orbital, as between the atoms. Most metals' empty p shells aren't projected on, so their neighbours' counts and shares take in part of that weight.", "The empty d shell of Sr is projected on for the shares, and not for the counts.", "The d shell of Sr is wide enough to take in part of the neighbours' states, so its weight at the Fermi level can be too high.", "These states are calculated without spin–orbit coupling, which would split Au 5d."], "structure": {"cell": {"a": 12.499, "b": 9.565, "c": 8.493, "beta": 109.41}, "sites": [["Sr", "2a", 0, 0, 0], ["Sr", "2a", 0.0047, 0, 0.5102], ["Sr", "2a", 0.493, 0, 0.9951], ["Sr", "2a", 0.4983, 0, 0.5078], ["Sr", "4b", 0.2217, 0.2444, 0.8634], ["Sr", "4b", 0.2356, 0.2445, 0.3678], ["Ag", "2a", 0.7829, 0, 0.145], ["Ag", "2a", 0.7875, 0, 0.6449], ["Au", "2a", 0.2812, 0, 0.6412], ["Au", "2a", 0.2823, 0, 0.1439], ["Au", "4b", 0.4396, 0.2532, 0.7246]], "relaxed_in": "r²SCAN", "starting_structure": "a calculated one from the Alexandria database"}, "values": {"filled_shells": {"Ag 4d": {"electrons_per_atom": 9.9, "centre_eV": -5.06, "lower_mark_eV": -5.5, "upper_mark_eV": -4.5}, "Au 5d": {"electrons_per_atom": 9.9, "centre_eV": -4.73, "lower_mark_eV": -5.3, "upper_mark_eV": -4.2}}, "states_at_the_fermi_level_per_eV_per_atom": 0.65, "mean_states_per_eV_per_atom_in_ranges_from_the_fermi_level": {"−1.5 to 0 eV": 0.45, "−0.3 to 0 eV": 0.59, "0 to 0.3 eV": 0.68, "0 to 1.5 eV": 0.85}, "shares_at_the_fermi_level_percent": {"Sr 4d": 62, "Au 5d": 2, "Ag 4d": 1, "the rest": 36}, "states_at_the_fermi_level_per_eV_per_atom_of_its_element": {"Sr 4d": 0.7, "Ag 4d": 0.023, "Au 5d": 0.036}}, "ground_state": {"method": "r²SCAN", "program": "our DFT code", "energy_above_hull_meV_per_atom": 30, "magnetic_order": "none"}, "notes_on_the_results": {"notes": ["Within 1.5 eV of the Fermi level the density of states, per eV and atom and averaged over about 0.1 eV, is highest (1.10) at the upper end of that range. Within 1.5 eV of the Fermi level it is lowest (0.27) at the lower end of that range."]}, "run_times": {"this_property": ["Our DFT code, r²SCAN single point with density of states, 2 runs (14 atoms, 5×5×5 k-mesh, 648-point k-mesh for the density of states): 2.2 to 2.9 min each on 16 vCPUs (AMD EPYC).", "Of these, the runs added for the analysis of the shells (methods run: r²SCAN) used 46 vCPU-minutes.", "Of these, the runs added for the analysis of the Fermi level (methods run: r²SCAN) used 36 vCPU-minutes.", "A calculation may also rest on runs that weren't added for it."]}}